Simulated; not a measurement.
{"formula": "TlLaTeS", "space_group": "R-3m", "property": "effective masses", "method": {"name": "r²SCAN+rVV10 without spin–orbit coupling or phonons, as the bare bands' conductivity masses, averaged over each edge's carriers at 300 K", "program": "The DFT code and BoltzTraP2 26.3.1", "known_error": "In our tests against HSE06 with spin–orbit coupling, r²SCAN's mean masses were 8% off for the electrons of 12 semiconductors and 13% off for the holes of nine, which were mostly too light."}, "notes": ["A carrier's mass is the harmonic mean over directions.", "The distance to the next band is the least at one k-point, among the states within 0.1 eV of the edge.", "Spin–orbit coupling on its heavy atoms can change the masses markedly.", "Coordinates of k are in the reciprocal axes of the conventional cell.", "The remaining notes are on the crystal's structure and ground state.", "The gap in r²SCAN+rVV10 is typically 20 to 30% too narrow, by our tests.", "With spin–orbit coupling a gap in r²SCAN+rVV10 is usually too narrow, so it needn't be nearer the real one than the gap without."], "caution": "Some of these results are doubtful; see the notes after them.", "values": {"electron_mass_mₑ": 1.8, "electron_masses_by_direction_mₑ": {"in the ab plane": 1.6, "along c": 2.6}, "electron_density_of_states_mass_mₑ": 4.5, "effective_density_of_conduction_states_at_300_K_per_cm3": 2.4e+20, "conduction_bottom_at": "near k = (0.23, 0.38, 1)", "distance_to_the_next_conduction_band_eV": 0.38, "hole_mass_mₑ": 0.56, "hole_masses_by_direction_mₑ": {"in the ab plane": 0.55, "along c": 0.58}, "hole_density_of_states_mass_mₑ": 0.51, "effective_density_of_valence_states_at_300_K_per_cm3": 9.2e+18, "valence_top_at": "Γ", "distance_to_the_next_valence_band_eV": 0.44}, "structure": {"cell": {"a": 4.692, "c": 41.762}, "sites": [["Tl", "6c", 0, 0, 0.197], ["La", "6c", 0, 0, 0.3774], ["Te", "6c", 0, 0, 0.0941], ["S", "6c", 0, 0, 0.3079]], "relaxed_in": "r²SCAN+rVV10", "starting_structure": "a calculated one from the Alexandria database"}, "ground_state": {"method": "r²SCAN+rVV10", "program": "dft", "energy_above_hull_meV_per_atom": 31, "magnetic_order": "none"}, "notes_on_the_results": {"notes": ["HSE06 puts the conduction bottom at zone-boundary point k = (0, 0.5, 1), so the electrons' masses may differ from these."]}, "run_times": {"this_property": ["r²SCAN+rVV10 single point with band energies, 3 runs (8 atoms, 49 k-points): from 7 s (bands at 1 k-point) to 11 s (bands at 24 k-points) on 4 vCPUs (Intel Xeon), summing to 28 s.", "r²SCAN+rVV10 single point with band energies, 4 runs (8 atoms, 49 k-points): from 9 s (bands at 320 k-points) to 18 s (bands at 170 k-points) on 16 vCPUs, summing to 57 s.", "BoltzTraP2, band interpolation and Boltzmann transport (8 atoms, 4 bands, 423 irreducible k-points): 10 s on 4 vCPUs (AMD EPYC).", "Together these used 18 vCPU-minutes."]}}